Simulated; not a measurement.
{"formula": "ZrNbAu", "space_group": "P4/nmm", "property": "optical response and colour of a metal", "method": {"name": "r²SCAN", "program": "dft", "known_error": "In our tests on 21 metals, its reflectance near 633 nm missed the measured one by 4 percentage points in the median, but by 19 to 28 in copper, TiN and AuAl₂, and in an earlier test by 38 in VN."}, "notes": ["The spectrum is that of independent particles, without local fields or spin–orbit coupling. The free electrons' damping isn't calculated, but taken as 0.1 eV. The transitions between bands are smeared by 0.1 eV, and their lifetimes, which would smooth peaks and dips, are left out.", "A reflectance is a flat surface's at normal incidence, and the colour is that of its mirror reflection in daylight. They and ε are means over polarisations. The film is free-standing and has that mean ε, and the sunlight is AM1.5G. The sphere is far smaller than the wavelength, and a value for a range is a mean over photon energy. The dip is the lowest clear local minimum from 390 to 750 nm, and its place is only rough.", "r²SCAN puts the filled d bands of Au too high, so any transitions from them begin too low, in a true metal by some tenths of an eV.", "The lowest plasmon is taken as the first energy at which ε₁ rises through zero with an ε₂ under 2, or under 5 if that zero is sharp. The strongest peak of energy loss can lie far higher. Over 8 eV ε₁ often grazes zero, so the plasmon can be many eV wide, and another zero could have counted. Its energy hasn't been tested against measurement."], "structure": {"origin_choice": 2, "cell": {"a": 3.474, "c": 9.564}, "sites": [["Zr", "2c", 0.25, 0.25, 0.2389], ["Nb", "2c", 0.25, 0.25, 0.5753], ["Au", "2c", 0.25, 0.25, 0.9158]], "relaxed_in": "r²SCAN", "starting_structure": "a calculated one from the Alexandria database"}, "values": {"unscreened_plasma_energy_of_free_electrons_eV": 4.63, "least_unscreened_plasma_energy_over_polarisations_eV": 3.87, "polarisation_of_plasmon_and_onset": "across c", "lowest_plasmon_eV": 14.06, "interband_onset_eV": null, "reflectance_percent": {"450 nm": 53, "550 nm": 52, "633 nm": 51, "650 nm": 52}, "permittivity_at_633_nm": {"ε1": 4.7, "ε2": 20}, "dip_in_reflectance": {"wavelength_nm": 600, "reflectance_percent": 50}, "interband_ε2": {"0.5 eV": 45, "0.75 eV": 37, "1 eV": 26, "1.25 eV": 24, "1.5 eV": 25, "2 eV": 20, "3 eV": 21, "5 eV": 12}, "colour_CIELAB": {"L*": 77, "a*": 0, "b*": -2, "C*": 2}, "sunlight_absorbed_by_an_opaque_piece_percent": 43, "daylight_through_a_10_nm_film_percent": 21, "width_of_hyperbolic_range_eV": 0.0, "absorption_of_a_small_sphere_in_water_um2_per_um3": {"400 to 700 nm": 11, "700 to 1350 nm": 5.4}, "mean_interband_ε2_from_800_to_2500_nm": 30}, "ground_state": {"method": "r²SCAN", "program": "dft", "energy_above_hull_meV_per_atom": 26, "magnetic_order": "none"}, "notes_on_the_results": {"notes": ["The free electrons' plasma energy is 4.63 eV (5.0 across c and 3.9 along c). The plasmon is given for light polarised across c, where the crystal conducts best. That polarisation's ε₁ first rises through zero at 1.14 eV, but with an ε₂ of 22 that is too damped to count as a plasmon. The lowest zero that is sharp, or has little loss, is the plasmon at 14.06 eV.", "For light polarised across c, the ε₂ of the transitions between bands is already over 1 at 0.3 eV, the lowest energy that is looked at, so no onset is given. A clear window, in which it stays under 1 just above the plasmon, is looked for only where the plasmon lies under 5 eV.", "At 633 nm, depending on the polarisation, it reflects 53% across c and 46% along c, a contrast of 7 points.", "The absorption of a small sphere of it in water has no strong, clear peak between 0.5 and 5 eV, but rises to 44 μm² per μm³ by 5 eV. The sphere's plasmon needs ε₁ near −3.5 and a small ε₂.", "From 0.56 eV to 1.14 eV, ε₁ is negative for one polarisation and positive for another, and that is the widest of several such stretches. But to count as hyperbolic it has to be larger in size than ε₂ in both, and no such range is 0.05 eV wide. Within that stretch it comes nearest at 0.68 eV, where ε is −38 + 45i across c and 13 + 44i along c."]}, "run_times": {"this_property": ["r²SCAN single point with independent-particle optics (6 atoms, 486 k-points, 100 bands, k·p interpolation between the k-points): 43 s on 4 vCPUs (AMD EPYC)."]}}